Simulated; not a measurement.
{"formula": "Ta2AlC", "space_group": "P6_3/mmc", "property": "the optical frequencies, with the atoms that move in each", "method": {"name": "lattice dynamics at Γ, starting from the crystal as relaxed in r²SCAN+rVV10", "program": "our DFT code", "run_in": "r²SCAN+rVV10", "as_run": ["Our DFT code calculated the vibrations at Γ from displacements in r²SCAN+rVV10, for the relaxed crystal."], "in_general": "The harmonic frequencies at the zone centre of the primitive cell are calculated in the ground state's own method and magnetic order, for a metal or an insulator. They leave out the longitudinal shift, anharmonicity and the rest of the zone, so they can't show that a crystal is stable. Against 15 or more crystals' measurements, r²SCAN's and HSE06's highest frequency was typically 2 or 3% off, more if soft. Our DFT code gives the force constants, or VASP the forces on displaced atoms, from which our own scripts take them. The scripts impose the crystal's symmetry and the acoustic sum rule, and find the modes."}, "notes": ["Our DFT code calculated the vibrations at Γ from displacements in r²SCAN+rVV10, for the relaxed crystal."], "values": {"lowest_optical_vibration_at_Γ_in_cm⁻¹": 66, "highest_vibration_at_Γ_without_the_longitudinal_shift_in_cm⁻¹": 673}, "structure": {"cell": {"a": 3.068, "c": 13.911}, "sites": [["Ta", "4f", "1/3", "2/3", 0.5905], ["Al", "2c", "1/3", "2/3", 0.25], ["C", "2a", 0, 0, 0]], "relaxed_in": "r²SCAN+rVV10", "starting_structure": "a calculated one from the Materials Project"}, "notes_on_the_results": {"notes": ["Optical vibrations at Γ in cm⁻¹, each with the element that has the largest share of its kinetic energy: 66 (×2, 97% Ta), 98 (97% Ta), 115 (×2, 89% Ta), 133 (×2, 100% Ta), 174 (93% Ta), 194 (×2, 93% Al), 195 (×2, 89% Al), 202 (100% Ta), 349 (93% Al), 361 (93% Al), 642 (97% C), 643 (97% C), 672 (×2, 97% C), 673 (×2, 97% C).", "Each element's frequency in cm⁻¹, if one of its atoms moved in every primitive cell, all in step, with the other atoms held, as a root mean square over sites and directions: Ta 146, Al 252 and C 652. That leaves out the forces between an atom and its own copies, the nearest 3.1 Å away, so an atom that moved alone could be far faster. The root mean square of all the frequencies at Γ, with the three acoustic ones as zero, is 364 cm⁻¹."]}, "run_times": {"this_calculation": ["Our DFT code, r²SCAN+rVV10 finite-difference Γ-point phonons with their ground state (8 atoms, 1,024 k-points): 42 s on 16 vCPUs (AMD EPYC)."]}}